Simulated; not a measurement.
{"formula": "SrCu2Au3", "space_group": "P6/mmm", "property": "plasma frequency and Fermi velocity", "method": {"name": "r²SCAN", "program": "The DFT code and BoltzTraP2 26.3.1", "known_error": "In our tests on 28 metals, its plasma frequencies missed the measured ones by 13% in the median and were mostly too high, most of all in the magnets Fe and FeSn, at 1.7 and 2.6 times the measured."}, "notes": ["BoltzTraP2 interpolated the bands from 952 irreducible k-points. The sums over the Fermi surface are at 300 K, without spin–orbit coupling. The plasma frequency is Drude's, unscreened. All electrons are taken to have one mean free path λ, which isn't calculated. Correlations that make electrons heavier are left out."], "values": {"plasma_frequency_eV": 6.14, "rms_fermi_velocity_1e5_m_per_s": 7.75, "resistivity_times_mean_free_path_1e-16_ohm_m2": 11.3, "lowest_plasma_frequency_eV": 5.69, "highest_plasma_frequency_eV": 6.96, "resistivity_times_mean_free_path_along_best_axis_1e-16_ohm_m2": 8.78, "resistivity_times_mean_free_path_along_worst_axis_1e-16_ohm_m2": 13.2}, "structure": {"cell": {"a": 5.672, "c": 4.115}, "sites": [["Sr", "1a", 0, 0, 0], ["Cu", "2c", "1/3", "2/3", 0], ["Au", "3g", 0.5, 0, 0.5]], "relaxed_in": "r²SCAN", "starting_structure": "a calculated one from the Open Quantum Materials Database"}, "ground_state": {"method": "r²SCAN", "program": "dft", "energy_above_hull_meV_per_atom": 46, "magnetic_order": "none"}, "notes_on_the_results": {"notes": ["The plasma frequency is 5.69 eV in the ab plane and 6.96 along c, with a root mean square of 6.14. On their own k-mesh, these sums have 0.46 states per eV and atom at the Fermi level.", "The resistivity times λ is 13.2 × 10⁻¹⁶ Ω m² in the ab plane and 8.78 along c, with a harmonic mean of 11.3."]}, "run_times": {"this_property": ["r²SCAN single point with band energies, 2 runs (6 atoms, 490 k-points): 14 s (bands at 60 k-points) and 14 s (bands at 171 k-points) on 4 vCPUs.", "r²SCAN single point with band energies, 5 runs (6 atoms, 490 k-points): from 6 s (bands at 320 k-points) to 13 s (bands at 952 k-points) on 16 vCPUs (AMD EPYC), summing to 51 s.", "BoltzTraP2, band interpolation and Boltzmann transport, 4 runs (6 atoms): from 10 s (3 bands, 60 irreducible k-points) to 17 s (4 bands, 952 irreducible k-points) on 4 vCPUs (AMD EPYC), summing to 49 s.", "Together these used 19 vCPU-minutes."]}}